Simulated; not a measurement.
{"formula": "CoGaAlS4", "space_group": "P4_122", "property": "relaxed structure and formation energy", "method": {"name": "r²SCAN", "program": "dft", "known_error": "On compounds other than oxides and halides in our tests, it missed measured formation enthalpies by 0.06 eV per atom and volumes by 1.6% on average. Its competing phases and elements may have used any of our builds. Put on one zero, their energies agreed within 0.13 meV per atom in nine of ten, but about one magnetic run in fifty ended in another state."}, "notes": ["A learned potential took the relaxation's first steps, and DFT finished it. No distortion of lower symmetry was looked for, except any that an order of spins or orbitals brings, so the crystal may be unstable against one.", "The hull is built from a list of measured and predicted phases of these elements, in the same method. Most of those were relaxed by a learned potential and then loosely by DFT, which in a few left the potential's cell as it was.", "In our tests the cohesive energies of 22 transition metals missed by 0.4 eV per atom on average, and a compound carries its elements' errors in proportion.", "A label such as S1 counts that element's sites, in the structure's order.", "Our list of phases has no other structure of this formula, so none was compared.", "Its gap is called direct or indirect in the zone of the magnetic cell, which is twice as large as the crystal's primitive cell and folds its bands.", "r²SCAN can choose the wrong magnetic order, or give one to a crystal that really has none."], "caution": "Some of these results are doubtful; see the notes after them.", "structure": {"cell": {"a": 7.082, "c": 9.965}, "sites": [["Co", "4a", 0, 0.2443, 0], ["Ga", "4c", 0.2531, 0.2531, 0.375], ["Al", "4b", 0.5, 0.244, 0], ["S", "8d", 0.0138, 0.2531, 0.7565], ["S", "8d", 0.2529, 0.479, 0.9909]], "relaxed_in": "r²SCAN", "before_relaxation": {"source": "a calculated one from the Open Quantum Materials Database", "space_group": "P4_122", "cell": {"a": 6.981, "c": 9.937}, "sites": [["Co", "4a", 0, 0.2509, 0], ["Ga", "4c", 0.2454, 0.2454, 0.375], ["Al", "4b", 0.5, 0.2428, 0], ["S", "8d", 0.0215, 0.2396, 0.7668], ["S", "8d", 0.2431, 0.4753, 0.9929]]}}, "values": {"formation_energy_eV_per_atom": -0.852, "energy_above_hull_meV_per_atom": 45, "cohesive_energy_eV_per_atom": 4.13, "band_gap_eV": 1.05, "gap_is_direct": false, "least_direct_gap_eV": 1.07, "density_g_per_cm3": 3.77, "volume_Å3_per_atom": 17.85, "magnetic_order": "antiferromagnetic", "kind_of_order_is_decided_in_this_method": true, "net_moment_μB_per_formula_unit": 0.0, "dimensions_of_bonding": 3, "is_polar": false, "nearest_neighbours_Å": {"Ga–S": 2.3, "Al–S": 2.39, "Co–S": 2.43}, "neighbours": {"Co": "6 S (4 at 2.43 and 2 at 2.45 Å) [CoS₆ octahedron, angles 85 to 95°]", "Ga": "4 S (2 at 2.30 and 2 at 2.32 Å) [GaS₄ tetrahedron]", "Al": "6 S (2 at 2.39, 2 at 2.41 and 2 at 2.42 Å) [AlS₆ octahedron, angles 84 to 95°]", "S1": "1 Ga at 2.30 Å, 1 Al at 2.39 Å and 2 Co at 2.43 Å", "S2": "1 Ga at 2.32 Å, 2 Al at 2.41 and 2.42 Å and 1 Co at 2.45 Å"}, "shortest_distances_of_other_pairs_Å": {"Co–Co": 3.49, "Co–Al": 3.53, "Al–Al": 3.57}, "lowest_mixture_of_other_formulas": [{"formula": "CoAl2S4", "space_group": "Fd-3m", "share_of_atoms": 0.5, "formation_energy_eV_per_atom": -1.05, "structure_is_by_analogy": true}, {"formula": "CoGa2S4", "space_group": "I-4", "share_of_atoms": 0.5, "formation_energy_eV_per_atom": -0.743, "structure_is_from": "the Materials Project"}], "energy_above_that_mixture_meV_per_atom": 45}, "notes_on_the_results": {"notes": ["Through its 6 S, Co shares edges with 2 Co and 4 Al, and corners with 6 Ga. Through its 4 S, Ga shares corners with 6 Co and 6 Al. Through its 6 S, Al shares edges with 4 Co and 2 Al, and corners with 6 Ga.", "The formation energy is relative to ferromagnetic fcc Co (lower in r²SCAN than its usual form), α-Ga, fcc Al and orthorhombic S₈.", "Without a U, the gap in r²SCAN of a compound with moments on an open d shell can be several times too narrow."]}, "run_times": {"relaxation_and_ground_state": ["The learned potential PET-OMat, first guess at the structure, which DFT may not use (28 atoms): 11 s on 4 vCPUs (AMD EPYC).", "r²SCAN single point, 2 runs (28 atoms): 26 s (36 k-points, spin-polarised) and 33 s (96 k-points, light settings) on 4 vCPUs (AMD EPYC).", "r²SCAN single point, 24 runs (spin-polarised): from 18 s (28 atoms, 96 k-points, light settings) to 78 s (56 atoms, 54 k-points, light settings) on 16 vCPUs, summing to 15 min.", "r²SCAN relaxation, 7 runs (spin-polarised): from 20 s (28 atoms, 36 k-points, 4 steps) to 2.5 min (56 atoms, 54 k-points, 8 steps) on 16 vCPUs (AMD EPYC), summing to 7.8 min.", "r²SCAN single point with band energies, 2 runs (56 atoms, 36 k-points, spin-polarised): 99 s (bands at 21 k-points) and 2.5 min (bands at 31 k-points) on 16 vCPUs (AMD EPYC).", "Together these used 7.3 vCPU-hours."]}}